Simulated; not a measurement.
{"formula": "Mg2CoIr5B2", "space_group": "P4/mbm", "property": "shifts of the vibrations at Γ with pressure", "method": {"name": "harmonic modes at Γ, from force constants by displacements in r²SCAN, in cells with 2% less and more volume, with the shape and atoms relaxed, in the same magnetic order", "program": "The DFT code, with our own scripts for the modes and their slopes", "known_error": "In our only test on a metal, Sb, the slope was nearly twice the measured one, while in 14 insulators without moments, half of 62 measured slopes, all under 10 cm⁻¹ per GPa, were met within 0.4."}, "notes": ["A Grüneisen parameter is −d ln ν/d ln V, and a slope is that times the frequency over the bulk modulus, both at zero pressure and 0 K.", "Under 50 cm⁻¹ neither a Grüneisen parameter nor a slope counts as a value, since a small error in the forces can change them much.", "In our tests, two codes' Grüneisen parameters differed by up to 0.15 for lines above 170 cm⁻¹, and mostly by up to 0.4 for those from 90 to 150, and none under 90 was compared. For a line near 90 cm⁻¹ that pressure softens fast, they were −5.9 and −4.4.", "In our tests on 20 non-magnetic metals in r²SCAN, 1.5 times the k-points along each axis changed the highest line's Grüneisen parameter by 3% or less in 18, and by 10 and 14% in the other two.", "The k-points can move a metal's low modes far: in our tests a denser mesh raised one by half in one metal, and made a large imaginary one real in another.", "The values leave out spin–orbit coupling.", "The remaining notes are on the crystal's structure and ground state.", "r²SCAN can give a metal moments that are too large, or that the real one lacks, and can choose the wrong order."], "caution": "Some of these results are doubtful; see the notes after them.", "values": {"highest_mode_slope_cm-1_per_GPa": 4.4, "highest_mode_gruneisen_parameter": 1.78, "least_gruneisen_parameter_of_modes_from_50_cm-1": 0.9, "modes": [{"frequency_cm-1": 44, "symmetry": "B1g", "allowed_in": "Raman", "gruneisen_parameter": null, "slope_cm-1_per_GPa": null, "kinetic_energy_and_motion": "Ir 88%"}, {"frequency_cm-1": 69, "symmetry": "Eu", "allowed_in": "infrared", "gruneisen_parameter": 2.0, "slope_cm-1_per_GPa": 0.6, "kinetic_energy_and_motion": "Ir 88%"}, {"frequency_cm-1": 70, "symmetry": "B1u", "allowed_in": "neither Raman nor infrared", "gruneisen_parameter": 2.0, "slope_cm-1_per_GPa": 0.6, "kinetic_energy_and_motion": "Ir 98%"}, {"frequency_cm-1": 77, "symmetry": "Eu", "allowed_in": "infrared", "gruneisen_parameter": 2.1, "slope_cm-1_per_GPa": 0.7, "kinetic_energy_and_motion": "Ir 96%"}, {"frequency_cm-1": 83, "symmetry": "Eg", "allowed_in": "Raman", "gruneisen_parameter": 1.9, "slope_cm-1_per_GPa": 0.7, "kinetic_energy_and_motion": "Ir 97%"}, {"frequency_cm-1": 85, "symmetry": "A2g", "allowed_in": "neither Raman nor infrared", "gruneisen_parameter": 1.6, "slope_cm-1_per_GPa": 0.6, "kinetic_energy_and_motion": "Ir 100%"}, {"frequency_cm-1": 89, "symmetry": "A2u", "allowed_in": "infrared", "gruneisen_parameter": 2.7, "slope_cm-1_per_GPa": 1.0, "kinetic_energy_and_motion": "Ir 99%"}, {"frequency_cm-1": 90, "symmetry": "A1u", "allowed_in": "neither Raman nor infrared", "gruneisen_parameter": 1.9, "slope_cm-1_per_GPa": 0.7, "kinetic_energy_and_motion": "Ir 95%"}, {"frequency_cm-1": 91, "symmetry": "B1u", "allowed_in": "neither Raman nor infrared", "gruneisen_parameter": 2.3, "slope_cm-1_per_GPa": 0.9, "kinetic_energy_and_motion": "Ir 97%"}, {"frequency_cm-1": 98, "symmetry": "A1g", "allowed_in": "Raman", "gruneisen_parameter": 0.9, "slope_cm-1_per_GPa": 0.4, "kinetic_energy_and_motion": "Ir 98%"}, {"frequency_cm-1": 98, "symmetry": "Eg", "allowed_in": "Raman", "gruneisen_parameter": 2.1, "slope_cm-1_per_GPa": 0.9, "kinetic_energy_and_motion": "Ir 100%"}, {"frequency_cm-1": 100, "symmetry": "B2g", "allowed_in": "Raman", "gruneisen_parameter": 2.7, "slope_cm-1_per_GPa": 1.1, "kinetic_energy_and_motion": "Ir 99%"}, {"frequency_cm-1": 107, "symmetry": "B2u", "allowed_in": "neither Raman nor infrared", "gruneisen_parameter": 1.8, "slope_cm-1_per_GPa": 0.8, "kinetic_energy_and_motion": "Ir 100%"}, {"frequency_cm-1": 123, "symmetry": "Eu", "allowed_in": "infrared", "gruneisen_parameter": 1.2, "slope_cm-1_per_GPa": 0.6, "kinetic_energy_and_motion": "Ir 82%"}, {"frequency_cm-1": 136, "symmetry": "Eu", "allowed_in": "infrared", "gruneisen_parameter": 1.4, "slope_cm-1_per_GPa": 0.8, "kinetic_energy_and_motion": "Ir 91%"}, {"frequency_cm-1": 137, "symmetry": "B1g", "allowed_in": "Raman", "gruneisen_parameter": 1.7, "slope_cm-1_per_GPa": 1.0, "kinetic_energy_and_motion": "Ir 97%"}, {"frequency_cm-1": 154, "symmetry": "A2g", "allowed_in": "neither Raman nor infrared", "gruneisen_parameter": 2.1, "slope_cm-1_per_GPa": 1.4, "kinetic_energy_and_motion": "Ir 96%"}, {"frequency_cm-1": 180, "symmetry": "B2g", "allowed_in": "Raman", "gruneisen_parameter": 1.61, "slope_cm-1_per_GPa": 1.2, "kinetic_energy_and_motion": "Ir 99%"}, {"frequency_cm-1": 193, "symmetry": "A1g", "allowed_in": "Raman", "gruneisen_parameter": 1.99, "slope_cm-1_per_GPa": 1.6, "kinetic_energy_and_motion": "Ir 99%"}, {"frequency_cm-1": 198, "symmetry": "Eu", "allowed_in": "infrared", "gruneisen_parameter": 1.89, "slope_cm-1_per_GPa": 1.6, "kinetic_energy_and_motion": "Ir 47%, Mg 37%"}, {"frequency_cm-1": 207, "symmetry": "A2u", "allowed_in": "infrared", "gruneisen_parameter": 2.67, "slope_cm-1_per_GPa": 2.3, "kinetic_energy_and_motion": "Co 83%"}, {"frequency_cm-1": 208, "symmetry": "B1g", "allowed_in": "Raman", "gruneisen_parameter": 2.7, "slope_cm-1_per_GPa": 2.4, "kinetic_energy_and_motion": "Mg 88%"}, {"frequency_cm-1": 210, "symmetry": "A1u", "allowed_in": "neither Raman nor infrared", "gruneisen_parameter": 2.76, "slope_cm-1_per_GPa": 2.4, "kinetic_energy_and_motion": "Co 95%"}, {"frequency_cm-1": 219, "symmetry": "Eg", "allowed_in": "Raman", "gruneisen_parameter": 1.91, "slope_cm-1_per_GPa": 1.8, "kinetic_energy_and_motion": "Mg 97%"}, {"frequency_cm-1": 220, "symmetry": "B1u", "allowed_in": "neither Raman nor infrared", "gruneisen_parameter": 1.91, "slope_cm-1_per_GPa": 1.8, "kinetic_energy_and_motion": "Mg 97%"}, {"frequency_cm-1": 221, "symmetry": "A2u", "allowed_in": "infrared", "gruneisen_parameter": 2.09, "slope_cm-1_per_GPa": 1.9, "kinetic_energy_and_motion": "Mg 82%"}, {"frequency_cm-1": 222, "symmetry": "A2g", "allowed_in": "neither Raman nor infrared", "gruneisen_parameter": 2.24, "slope_cm-1_per_GPa": 2.1, "kinetic_energy_and_motion": "Mg 97%"}, {"frequency_cm-1": 223, "symmetry": "Eu", "allowed_in": "infrared", "gruneisen_parameter": 1.99, "slope_cm-1_per_GPa": 1.9, "kinetic_energy_and_motion": "Mg 50%, Ir 44%"}, {"frequency_cm-1": 259, "symmetry": "Eu", "allowed_in": "infrared", "gruneisen_parameter": 2.27, "slope_cm-1_per_GPa": 2.5, "kinetic_energy_and_motion": "Co 75%, Ir 23%"}, {"frequency_cm-1": 269, "symmetry": "Eu", "allowed_in": "infrared", "gruneisen_parameter": 2.23, "slope_cm-1_per_GPa": 2.5, "kinetic_energy_and_motion": "Co 69%, Ir 26%"}, {"frequency_cm-1": 296, "symmetry": "A1g", "allowed_in": "Raman", "gruneisen_parameter": 2.07, "slope_cm-1_per_GPa": 2.6, "kinetic_energy_and_motion": "Mg 95%"}, {"frequency_cm-1": 298, "symmetry": "Eu", "allowed_in": "infrared", "gruneisen_parameter": 2.16, "slope_cm-1_per_GPa": 2.7, "kinetic_energy_and_motion": "Mg 88%"}, {"frequency_cm-1": 319, "symmetry": "B2g", "allowed_in": "Raman", "gruneisen_parameter": 1.95, "slope_cm-1_per_GPa": 2.6, "kinetic_energy_and_motion": "Mg 99%"}, {"frequency_cm-1": 451, "symmetry": "Eu", "allowed_in": "infrared", "gruneisen_parameter": 1.92, "slope_cm-1_per_GPa": 3.6, "kinetic_energy_and_motion": "B 89%; stretches Ir–B"}, {"frequency_cm-1": 525, "symmetry": "B1g", "allowed_in": "Raman", "gruneisen_parameter": 1.5, "slope_cm-1_per_GPa": 3.3, "kinetic_energy_and_motion": "B 98%; stretches Ir–B"}, {"frequency_cm-1": 529, "symmetry": "A2g", "allowed_in": "neither Raman nor infrared", "gruneisen_parameter": 1.51, "slope_cm-1_per_GPa": 3.4, "kinetic_energy_and_motion": "B 97%; stretches Ir–B"}, {"frequency_cm-1": 538, "symmetry": "Eu", "allowed_in": "infrared", "gruneisen_parameter": 1.55, "slope_cm-1_per_GPa": 3.5, "kinetic_energy_and_motion": "B 95%; stretches Ir–B"}, {"frequency_cm-1": 548, "symmetry": "B1u", "allowed_in": "neither Raman nor infrared", "gruneisen_parameter": 1.93, "slope_cm-1_per_GPa": 4.5, "kinetic_energy_and_motion": "B 98%; stretches Ir–B"}, {"frequency_cm-1": 553, "symmetry": "A2u", "allowed_in": "infrared", "gruneisen_parameter": 1.92, "slope_cm-1_per_GPa": 4.5, "kinetic_energy_and_motion": "B 98%; stretches Ir–B"}, {"frequency_cm-1": 576, "symmetry": "B2g", "allowed_in": "Raman", "gruneisen_parameter": 1.68, "slope_cm-1_per_GPa": 4.1, "kinetic_energy_and_motion": "B 99%; stretches Ir–B"}, {"frequency_cm-1": 589, "symmetry": "A1g", "allowed_in": "Raman", "gruneisen_parameter": 1.4, "slope_cm-1_per_GPa": 3.5, "kinetic_energy_and_motion": "B 97%; stretches Ir–B"}, {"frequency_cm-1": 591, "symmetry": "Eg", "allowed_in": "Raman", "gruneisen_parameter": 1.78, "slope_cm-1_per_GPa": 4.4, "kinetic_energy_and_motion": "B 99%; stretches Ir–B"}], "bulk_modulus_GPa": 237, "percent_change_of_axes_for_1_percent_of_volume": {"a": 0.36, "c": 0.28}}, "structure": {"cell": {"a": 9.376, "c": 2.908}, "sites": [["Mg", "4g", 0.1764, 0.6764, 0], ["Co", "2a", 0, 0, 0], ["Ir", "2c", 0, 0.5, 0.5], ["Ir", "8j", 0.0713, 0.2144, 0.5], ["B", "4g", 0.3735, 0.8735, 0]], "relaxed_in": "r²SCAN", "starting_structure": "a calculated one from the Materials Project"}, "ground_state": {"method": "r²SCAN", "program": "dft", "energy_above_hull_meV_per_atom": 0, "magnetic_order": "antiferromagnetic"}, "notes_on_the_results": {"notes": ["If it's really a metal, free electrons largely hide the infrared lines.", "A separate calculation of its harmonic spectrum, by frozen waves, found no imaginary mode at its own wavevectors."]}, "run_times": {"this_property": ["r²SCAN relaxation in a fixed cell, 5 runs (40 atoms, 180 k-points, spin-polarised): from 2.2 min (3 steps) to 3.2 min (4 steps) on 16 vCPUs, summing to 13 min.", "r²SCAN finite-difference Γ-point phonons with their ground state, 3 runs (40 atoms, 180 k-points, spin-polarised): 3.7 to 4.2 h each on 16 vCPUs (Intel Xeon), summing to 12 h.", "Together these used 189 vCPU-hours."]}}